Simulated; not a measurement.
{"formula": "LuGeO3Cl", "space_group": "C2/m", "property": "Bader charges", "method": {"name": "r²SCAN, with Bader's analysis of the density", "program": "our DFT code", "known_error": "In our tests on over 100 crystals, our DFT code's and VASP's mean charges of an element differed by 0.01 e in the median, and by about 0.3 e at most, in perchlorates, where our DFT code's match a calculation with all the electrons."}, "notes": ["A Bader charge is not an oxidation state: in a salt it's usually smaller, and in an alloy it also counts how the atoms share the space.", "Our own script averages the atoms' charges, and gives any maximum of the density on a bond between two like atoms of a non-metal or metalloid to those atoms.", "The remaining notes are on the crystal's structure and ground state.", "The gap in r²SCAN is typically 20 to 30% too narrow, by our tests."], "structure": {"cell": {"a": 9.488, "b": 3.817, "c": 9.595, "beta": 106.21}, "sites": [["Lu", "4i", 0.2202, 0, 0.2052], ["Ge", "4i", 0.3776, 0, 0.5594], ["O", "4i", 0.1696, 0, 0.4435], ["O", "4i", 0.3469, 0, 0.7385], ["O", "4i", 0.4202, 0, 0.3789], ["Cl", "4i", 0.1136, 0, 0.9045]], "relaxed_in": "r²SCAN", "starting_structure": "a calculated one, made by putting other elements into a structure from the Materials Project or the Crystallography Open Database and relaxing it with the learned potential PET-OMat"}, "values": {"mean_charges_e": {"Lu": 2.21, "Ge": 2.54, "O": -1.33, "Cl": -0.77}, "mean_basin_volumes_Å3": {"Lu": 12.4, "Ge": 6.3, "O": 12.8, "Cl": 26.3}}, "ground_state": {"method": "r²SCAN", "program": "our DFT code", "energy_above_hull_meV_per_atom": 32, "magnetic_order": "none"}, "run_times": {"this_property": ["Our DFT code, r²SCAN single point with Bader charges (12 atoms, 240 k-points): 37 s on 4 vCPUs (Intel Xeon)."]}}